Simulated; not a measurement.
{"formula": "Ba2SnN2", "space_group": "Cmce", "property": "plasma frequency and Fermi velocity", "method": {"name": "r²SCAN", "program": "The DFT code and BoltzTraP2 26.3.1", "known_error": "In our tests on 28 metals, its plasma frequencies missed the measured ones by 13% in the median and were mostly too high, most of all in the magnets Fe and FeSn, at 1.7 and 2.6 times the measured."}, "notes": ["BoltzTraP2 interpolated the bands from 571 irreducible k-points. The sums over the Fermi surface are at 300 K, without spin–orbit coupling. The plasma frequency is Drude's, unscreened. All electrons are taken to have one mean free path λ, which isn't calculated. Correlations that make electrons heavier are left out."], "caution": "Some of these results are doubtful; see the notes after them.", "values": {"plasma_frequency_eV": 0.82, "rms_fermi_velocity_1e5_m_per_s": 3.04, "resistivity_times_mean_free_path_1e-16_ohm_m2": 248, "lowest_plasma_frequency_eV": 0.35, "highest_plasma_frequency_eV": 1.29, "resistivity_times_mean_free_path_along_best_axis_1e-16_ohm_m2": 109, "resistivity_times_mean_free_path_along_worst_axis_1e-16_ohm_m2": 912}, "structure": {"cell": {"a": 5.766, "b": 12.38, "c": 13.362}, "sites": [["Ba", "8f", 0, 0.042, 0.1433], ["Ba", "8f", 0, 0.1452, 0.5492], ["Sn", "8f", 0, 0.245, 0.3155], ["N", "8f", 0, 0.0813, 0.3558], ["N", "8f", 0, 0.1603, 0.9435]], "relaxed_in": "r²SCAN", "starting_structure": "a calculated one from the Alexandria database"}, "ground_state": {"method": "r²SCAN", "program": "dft", "energy_above_hull_meV_per_atom": 137, "magnetic_order": "none"}, "notes_on_the_results": {"notes": ["The plasma frequency is 1.29 eV along a, 0.49 along c and 0.35 along b, with a root mean square of 0.82. On their own k-mesh, these sums have 0.067 states per eV and atom at the Fermi level.", "The resistivity times λ is 109 × 10⁻¹⁶ Ω m² along a, 564 along c and 912 along b, with a harmonic mean of 248.", "In this method it has few carriers, whose number rests on a slight overlap of the bands, so these figures are only rough.", "The remaining notes are on the crystal's structure and ground state.", "The ground state's bands, in r²SCAN, touch or overlap only slightly, and that functional can close a real gap."]}, "run_times": {"this_property": ["r²SCAN single point with band energies, 7 runs (20 atoms, 120 k-points): from 25 s (bands at 40 k-points) to 98 s (bands at 320 k-points) on 16 vCPUs, summing to 6.5 min.", "BoltzTraP2, band interpolation and Boltzmann transport, 4 runs (20 atoms, 4 bands): from 2 s (40 irreducible k-points) to 3 s (571 irreducible k-points) on 4 vCPUs (AMD EPYC), summing to 9 s.", "Together these used 1.8 vCPU-hours."]}}